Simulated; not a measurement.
{"formula": "C13H9BrN2", "space_group": "P-1", "property": "spin–orbit splittings at the band edges", "method": {"name": "r²SCAN with spin–orbit coupling", "program": "dft", "known_error": "In our tests on 11 semiconductors with no atom heavier than tellurium, r²SCAN's split-off energies were typically 5% under the measured ones (in Carrier and Wei, arXiv:cond-mat/0403409), while its gaps are usually too narrow, and its spin splittings have had only one test against measurement (Sakano et al., arXiv:1205.3005)."}, "notes": ["The bands, and so the gap, were made self-consistent with spin–orbit coupling, with no atom moved.", "The crystal has an inversion, which with time reversal keeps every level twofold, so no band's spins are split."], "caution": "The crystal's structure or ground state is in some doubt; see the notes after the results.", "values": {"r²SCAN_gap_without_the_coupling_eV": 1.74, "r²SCAN_gap_with_the_coupling_eV": 1.74, "valence_top_at": "Γ", "conduction_bottom_at": "Γ", "valence_spin_splitting_meV": 0, "valence_spin_splitting_coefficient_α_eV_Å": 0, "conduction_spin_splitting_meV": 0, "conduction_spin_splitting_coefficient_α_eV_Å": 0}, "structure": {"cell": {"a": 6.634, "b": 7.057, "c": 12.958, "alpha": 83.01, "beta": 79.05, "gamma": 65.37}, "sites": [["C", "2i", 0.0269, 0.0564, 0.2623], ["C", "2i", 0.0039, 0.7592, 0.911], ["C", "2i", 0.0165, 0.9326, 0.6211], ["C", "2i", 0.0423, 0.7608, 0.7996], ["C", "2i", 0.1386, 0.8577, 0.216], ["C", "2i", 0.1555, 0.5647, 0.7531], ["C", "2i", 0.213, 0.6785, 0.2765], ["C", "2i", 0.3278, 0.4681, 0.2419], ["C", "2i", 0.3795, 0.4233, 0.1347], ["C", "2i", 0.3939, 0.2957, 0.3146], ["C", "2i", 0.4463, 0.9453, 0.8239], ["C", "2i", 0.491, 0.2208, 0.1022], ["C", "2i", 0.504, 0.0925, 0.2827], ["H", "2i", 0.1421, -0.0061, 0.4099], ["H", "2i", 0.1019, 0.7731, 0.5957], ["H", "2i", 0.1188, 1.0188, 0.5863], ["H", "2i", 0.1577, 0.8553, 0.1311], ["H", "2i", 0.1854, 0.6905, 0.361], ["H", "2i", 0.3262, 0.5513, 0.0768], ["H", "2i", 0.3561, 0.1043, 0.8482], ["H", "2i", 0.447, 0.0376, 0.6603], ["H", "2i", 0.4726, 0.8087, 0.9809], ["N", "2i", 0.0292, 0.2417, -0.002], ["N", "2i", 0.2483, 0.4083, 0.7114], ["Br", "2i", 0.3371, 0.3325, 0.4625]], "relaxed_in": "r²SCAN+rVV10", "starting_structure": "a measured one from the Crystallography Open Database"}, "ground_state": {"method": "r²SCAN+rVV10", "program": "dft", "energy_above_hull_meV_per_atom": 334, "magnetic_order": "none"}, "notes_on_the_results": {"notes": ["Without the coupling, neither edge is a threefold level that lies clear of the other bands, so no split-off energy is given.", "The remaining notes are on the crystal's structure and ground state.", "Its volume ends 8% smaller than in the measured structure from which it began. The calculation leaves out thermal and zero-point expansion.", "In our tests on crystals of molecules, so narrow a gap in r²SCAN+rVV10 was typically 25 to 40% narrower than HSE06's, which may itself be too narrow."]}, "run_times": {"this_property": ["r²SCAN single point, 2 runs (50 atoms): 7 s (24 k-points) and 17 s (90 k-points) on 16 vCPUs (AMD EPYC).", "r²SCAN single point with band energies, 2 runs (50 atoms, 24 k-points): 11 s (bands at 17 k-points) and 23 s (bands at 86 k-points) on 16 vCPUs (AMD EPYC).", "r²SCAN+SOC single point with band energies (50 atoms, 24 k-points, with a search for the band edges over many further k-points): 23 s on 16 vCPUs (AMD EPYC).", "Together these used 22 vCPU-minutes."]}}